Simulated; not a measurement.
{"fragment": "CH2CHCH", "formula": "C3H4", "covered_by": "Cl*, 10 in the cell, or 6.3 a nm²", "face": "MnP-type RhSi(011)", "about": "Part of a network of reactions for the thermal atomic layer deposition of RhSi on itself. The slab was cut from the crystal at rev-vdW-DF2's lattice (a = 5.570, b = 3.107, c = 6.393 Å), and is 7.0 Å thick, with its lowest 50% of atoms held and Si outermost. In rev-vdW-DF2 it had the lowest surface energy of 38 endings of 9 low-index faces that aren't polar, each in its smallest cell, at chemical potentials midway between those of the film's equilibria with its two neighbouring solids. In rev-vdW-DF2's tests of this slab with Cl, CO and an adatom, a finer k-mesh than the energies' moved an energy of adsorption by up to 0.02 eV (1.2%), and more held layers by 0.05 eV (3.8%), where the percentages are of those energies' mean size. The film is taken to be this form of the crystal, though it may grow in another, or be amorphous.", "method": "Plane-wave PAW DFT in our DFT code. rev-vdW-DF2 made the structures and vibrations, from starts that learned potentials proposed, and r²SCAN+rVV10, optB88-vdW and RPBE are single points on those structures. optB88-vdW is close kin to rev-vdW-DF2, so their agreement shows little. RPBE has no dispersion, so it binds large fragments too weakly, to the slab and to each other. A star marks what is adsorbed. Energies are electronic, with no zero-point energy unless they say so. PET-MAD ran with D3 dispersion. The slab is Rh48Si48, with its lowest 48 atoms held, in a cell of 1.58 nm² by 22.5 Å, with a dipole correction. Its k-mesh is 2×2 shifted for structures and 2×2 shifted for energies, which are extrapolated from a Gaussian smearing of 0.2 eV. Each energy had a search for lower electronic states. rev-vdW-DF2's also tested for a magnet, and the other methods have spin only where it found one. In a bond or a structure the slab's atoms are marked (s) and the layer's (l), and z is from the slab's highest atom under the layer alone. Atoms count as bonded within 1.22 times the sum of their covalent radii plus 0.1 Å, and hollows of different stacking aren't told apart. Wavenumbers are with the slab held still, so by the reduced mass the stretch of a bond to one of its atoms is too low, by up to about half where that atom is much the lighter. The layer is held still too, so the stretch of a heavy atom's bond to one of its light atoms can be several times too low. The layer's copies are spectators, and whatever the equation names is added to them. Every structure has that same count, which stay whole on the slab but are arranged anew, and its energy is taken against the layer alone, as its own search arranged it, which needn't be the lowest way. What is added can squeeze the spectators into the rest of a small cell, which can cost more than on a wide face at this coverage. Only a metal atom that is added, bare or in a complex, may bond to spectators, and not if one of its ligands is their like. Any other bond to one counts as another species, and so as another step. Whether such a layer would form, or last at a process's temperature, isn't tested here.", "the_layer_alone_in_rev-vdW-DF2": {"copies_by_their_bonds": {"Cl to 1 Si": 8, "Cl to 2 Rh": 2}}, "known_errors": ["Against 9 binding energies of H, O and small molecules on Ru, Rh and Ir, derived from measurements, the mean absolute error was 0.33 eV (29% of the mean size) in rev-vdW-DF2, 0.49 (43%) in r²SCAN+rVV10, 0.33 (29%) in optB88-vdW and 0.29 (25%) in RPBE. In rev-vdW-DF2, all of them were too strong. RPBE's error is mostly that of NH₃ and two alkanes, which it binds too weakly or not at all. In rev-vdW-DF2, 7 differences between them of over 0.2 eV (0.61 on average) were 25% off, and 100% had the right sign. So rev-vdW-DF2 missed our pass mark (0.2 eV and 25%, with differences under 50% off and 85% right in sign). Trends between faces are barely tested. No measured case had a halogen, a precursor or a large ligand, or was on Mo or a compound.", "That check is of clean faces. Among spectators only two values were checked, water's binding among O on Ru and CO's barrier to burning among O on Rh (with 0.44 of a layer, against the measured 0.5), and the mean absolute error was 0.18 eV (20% of the mean size) in rev-vdW-DF2, 0.33 (37%) in r²SCAN+rVV10, 0.18 (21%) in optB88-vdW and 0.27 (30%) in RPBE. These are too few for a pass.", "A lower arrangement may exist. A fragment that is no step's reactant has seldom had such a start.", "Of 161 random states and tops on covered faces, a search twice as long from another seed found one lower by over 0.1 eV for 29 (18%), by 1.12 eV at most, and only a higher one for 25. It found one for 1 of the 2 that had none.", "In 14 random cases with no spin in the narrower cells, VASP's r²SCAN+rVV10 gave the saddles' heights over their two ends within 0.008 eV of this program's on average (1.0% of their mean size), and 0.04 eV at worst."], "search": "The learned potential PET-MAD relaxed 64 starts, and then 32 changes to the lowest. Some were set aside, as it bonded to a spectator (13 starts); it broke up (3 starts). Another learned potential relaxed the lowest again. DFT relaxed 5 of the proposed structures.", "reaction": "3 CH4(g) → CH2CHCH* + 4 H2(g)", "its_energy_eV": {"covered": {"rev-vdW-DF2": 3.0, "r²SCAN+rVV10": 3.31, "optB88-vdW": 3.05, "RPBE": 4.61, "range": "1.61 eV, 46% of their mean size (0.31 eV without RPBE)", "signs": "agree"}, "clean": {"rev-vdW-DF2": 2.56, "r²SCAN+rVV10": 2.8, "optB88-vdW": 2.53, "RPBE": 3.51}}, "rise_from_the_clean_face_eV": {"rev-vdW-DF2": 0.44, "r²SCAN+rVV10": 0.51, "optB88-vdW": 0.52, "RPBE": 1.1, "range": "0.66 eV, 103% of their mean size (0.08 eV without RPBE)", "signs": "agree"}, "in_rev-vdW-DF2": {"bonded": "C to 2 Rh; C to 1 Rh (×2)", "bonded_on_the_clean_face": "C to 1 Rh and 1 Si; C to 1 Si", "bonds_to_the_slab_Å": {"C1–Rh(s)": [2.08, 2.19], "C3–Rh(s)": [2.38], "C5–Rh(s)": [2.2]}, "own_bonds_Å": {"C1–H2": 1.1, "C1–C3": 1.41, "C3–H4": 1.1, "C3–C5": 1.48, "C5–H6": 1.1, "C5–H7": 1.09}, "bader_charge_e": -0.15, "bader_charges_e": {"C1": -0.23, "H2": 0.09, "C3": -0.08, "H4": 0.08, "C5": -0.11, "H6": 0.03, "H7": 0.07}, "work_function_eV": {"the_layer_alone": 6.02, "with_it": 5.81}, "wavenumbers_cm-1": "161 231 287 341 429 457 547 691 802 900 935 1016 1069 1182 1252 1379 1404 2912 2976 3013 3050", "to_the_nearest_spectators_Å": ["H7–Cl(l) 2.59", "H2–Cl(l) 2.72", "H4–Cl(l) 2.76"], "structure_Å": "C1 0.00 0.00 0.78; H2 0.49 0.76 1.39; C3 0.09 -1.31 1.30; H4 0.83 -1.38 2.11; C5 -0.70 -2.55 1.13; H6 -1.78 -2.41 1.25; H7 -0.36 -3.32 1.83; Rh(s) -0.81 0.90 -0.91; Rh(s) 1.25 -0.95 -0.75; Rh(s) -0.32 -3.42 -0.84; Cl(l) -0.40 -5.90 2.08; Cl(l) 2.20 2.87 1.11; Cl(l) 2.55 -3.53 1.96"}, "run_times": ["a search for a fragment's layers with the learned potential PET-MAD (116 atoms): 2,883 s on 16 vCPUs (AMD EPYC).", "anneals by molecular dynamics, and relaxations with a learned potential, and not DFT (106 atoms): 41 s on one shared H100.", "relaxations with a learned potential, and not DFT, 2 runs (106 to 113 atoms): 2 s each on one shared H100.", "rev-vdW-DF2 relaxation of a slab in our DFT code, 10 runs (106 to 113 atoms): 79 to 350 s each on 16 vCPUs (AMD EPYC, Intel Xeon).", "rev-vdW-DF2 single point on a slab in our DFT code, with a search for lower electronic states, 3 runs (106 to 113 atoms): 38 to 400 s each on 16 vCPUs (AMD EPYC, Intel Xeon).", "a search for a fragment's poses with the learned potential PET-MAD (103 atoms): 642 s on 16 vCPUs (AMD EPYC).", "a search for a fragment's poses among spectators with the learned potential PET-MAD (113 atoms): 339 s on 16 vCPUs (Intel Xeon).", "r²SCAN+rVV10 single point on a slab in our DFT code, with a search for lower electronic states, 2 runs (106 to 113 atoms): 125 to 241 s each on 16 vCPUs (AMD EPYC, Intel Xeon).", "optB88-vdW single point on a slab in our DFT code, with a search for lower electronic states, 2 runs (106 to 113 atoms): 53 to 56 s each on 16 vCPUs (AMD EPYC).", "RPBE single point on a slab in our DFT code, with a search for lower electronic states, 2 runs (106 to 113 atoms): 31 to 32 s each on 16 vCPUs (AMD EPYC).", "rev-vdW-DF2 force constants of an adsorbate by finite differences in our DFT code, 2 runs (113 atoms): 386 to 954 s each on 16 vCPUs (AMD EPYC, Intel Xeon)."]}